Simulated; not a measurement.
{"formula": "Y3Pd3Al8", "space_group": "C2/m", "property": "optical response and colour of a metal", "method": {"name": "r²SCAN", "program": "dft", "known_error": "In our tests on 21 metals, its reflectance near 633 nm missed the measured one by 4 percentage points in the median, but by 19 to 28 in copper, TiN and AuAl₂, and in an earlier test by 38 in VN."}, "notes": ["The spectrum is that of independent particles, without local fields or spin–orbit coupling. The free electrons' damping isn't calculated, but taken as 0.1 eV. The transitions between bands are smeared by 0.1 eV, and their lifetimes, which would smooth peaks and dips, are left out.", "A reflectance is a flat surface's at normal incidence, and the colour is that of its mirror reflection in daylight. They and ε are means over polarisations. The film is free-standing and has that mean ε, and the sunlight is AM1.5G. The sphere is far smaller than the wavelength, and a value for a range is a mean over photon energy.", "The lowest plasmon is taken as the first energy at which ε₁ rises through zero with an ε₂ under 2, or under 5 if that zero is sharp. The strongest peak of energy loss can lie far higher. Over 8 eV ε₁ often grazes zero, so the plasmon can be many eV wide, and another zero could have counted. Its energy hasn't been tested against measurement."], "values": {"unscreened_plasma_energy_of_free_electrons_eV": 3.14, "least_unscreened_plasma_energy_over_polarisations_eV": 2.63, "polarisation_of_plasmon_and_onset": "in the direction in which the crystal conducts best", "lowest_plasmon_eV": 15.07, "interband_onset_eV": null, "reflectance_percent": {"450 nm": 52, "550 nm": 55, "633 nm": 58, "650 nm": 59}, "permittivity_at_633_nm": {"ε1": -3.6, "ε2": 22}, "interband_ε2": {"0.5 eV": 61, "0.75 eV": 48, "1 eV": 42, "1.25 eV": 35, "1.5 eV": 28, "2 eV": 21, "3 eV": 14, "5 eV": 7.7}, "plasmonic_quality_−ε1/ε2_at_633_nm": 0.17, "colour_CIELAB": {"L*": 79, "a*": 1, "b*": 3, "C*": 3}, "sunlight_absorbed_by_an_opaque_piece_percent": 40, "daylight_through_a_10_nm_film_percent": 23, "width_of_hyperbolic_range_eV": 0.0, "absorption_of_a_small_sphere_in_water_um2_per_um3": {"400 to 700 nm": 16, "700 to 1350 nm": 4.6}, "mean_interband_ε2_from_800_to_2500_nm": 41}, "structure": {"cell": {"a": 15.664, "b": 4.379, "c": 9.239, "beta": 125.71}, "sites": [["Y", "2a", 0, 0, 0], ["Y", "4i", 0.2874, 0, 0.2943], ["Pd", "2c", 0, 0, 0.5], ["Pd", "4i", 0.3512, 0, 0.9954], ["Al", "4i", 0.1347, 0, 0.4244], ["Al", "4i", 0.1495, 0, 0.8665], ["Al", "4i", 0.3476, 0, 0.7173], ["Al", "4i", 0.4953, 0, 0.3262]], "relaxed_in": "r²SCAN", "starting_structure": "a calculated one from the Alexandria database"}, "ground_state": {"method": "r²SCAN", "program": "dft", "energy_above_hull_meV_per_atom": 48, "magnetic_order": "none"}, "notes_on_the_results": {"notes": ["The free electrons' plasma energy is 3.14 eV (3.9 along b, 2.7 at 5° from a and 2.6 nearly perpendicular to the ab plane). The plasmon is given for light polarised in the direction in which the crystal conducts best. With the transitions between bands, the lowest plasmon lies at 15.07 eV, where that polarisation's ε₁ rises through zero and ε₂, with the free electrons' part, is 0.53.", "For light polarised in the direction in which the crystal conducts best, the ε₂ of the transitions between bands is already over 1 at 0.3 eV, the lowest energy that is looked at, so no onset is given. A clear window, in which it stays under 1 just above the plasmon, is looked for only where the plasmon lies under 5 eV.", "At 633 nm, by axis, ε is −8.6 + 24i along a, −2.6 + 17i along b and 0.43 + 24i perpendicular to the ab plane. Depending on the polarisation, the reflectance runs from 55 to 62%, a contrast of 7 points.", "The absorption of a small sphere of it in water has no strong, clear peak between 0.5 and 5 eV, but rises to 69 μm² per μm³ by 5 eV. The sphere's plasmon needs ε₁ near −3.5 and a small ε₂.", "From 0.35 eV to 1.97 eV, ε₁ is negative for one polarisation and positive for another, and that is the widest of several such stretches. But to count as hyperbolic it has to be larger in size than ε₂ in both, and no such range is 0.05 eV wide. Within that stretch it comes nearest at 0.68 eV, where ε is −26 + 58i along b and 21 + 51i at 10° from a."]}, "run_times": {"this_property": ["r²SCAN single point with independent-particle optics (14 atoms, 240 k-points, 120-point k-mesh for the optics, 163 bands, k·p interpolation between the k-points): 54 s on 16 vCPUs (AMD EPYC)."]}}